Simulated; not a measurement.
{"formula": "K6RuF12", "space_group": "R-3", "property": "band gap", "method": {"name": "HSE06, without phonons or spin–orbit coupling", "program": "dft", "known_error": "In our tests HSE06 and r²SCAN disagreed on which magnets are half-metals, as on Co₂MnSi and Co₂FeSi, and we have no test of one spin's gap against measurement."}, "notes": ["HSE06 exaggerates a metal's splitting of the spins, and can make a half-metal of one that really has no such gap, or no moments.", "The calculation keeps the crystal's symmetry, so it could miss a gap that needs orbitals or charges to order, or atoms to pair.", "Spin–orbit coupling, which is left out, can open a gap in a partly filled 4d or 5d shell.", "The remaining notes are on the crystal's structure and ground state.", "Without a U, r²SCAN can turn an insulating oxide or halide with moments into a metal.", "r²SCAN can give a metal moments that are too large, or that the real one lacks, and can choose the wrong order."], "caution": "The crystal's structure or ground state is in some doubt; see the notes after the results.", "structure": {"cell": {"a": 11.34, "c": 10.571}, "sites": [["K", "18f", 0.0344, 0.2407, 0.6393], ["Ru", "3a", 0, 0, 0], ["F", "18f", 0.0297, 0.2311, 0.3953], ["F", "18f", 0.0304, 0.1483, 0.8993]], "relaxed_in": "r²SCAN", "starting_structure": "a calculated one from the Alexandria database"}, "values": {"band_gap_eV": 0.0, "gap_of_one_spin_eV": 5.06}, "ground_state": {"method": "r²SCAN", "program": "dft", "energy_above_hull_meV_per_atom": 68, "band_gap_eV": 0.0, "magnetic_order": "ferromagnetic"}, "notes_on_the_results": {"notes": ["It is a half-metal in HSE06: the majority spin has a gap of 5.06 eV, with the Fermi level about 1.1 eV above the gap's lower edge.", "In r²SCAN it is a half-metal too.", "The remaining notes are on the crystal's structure and ground state.", "The Ru ions lie on a symmetry axis and, by a rough count from the net moment, may have their d level partly filled. Uniform strains that split it led to no clearly lower state, but no run started from a Jahn–Teller distortion that alternates from ion to ion. So r²SCAN could have missed a gap that needs such a distortion, or an order of the orbitals or charges.", "The ground state's Fermi level lies less than 0.1 eV below a gap of about 1.0 eV, with 1 hole between them for every 19 atoms.", "The ground state leaves out spin–orbit coupling, which is strong on Ru, and can change or remove the moments, and with them the order and any gap."]}, "run_times": {"this_property": ["HSE06 single point with band energies (19 atoms, 54 k-points, bands at 8 k-points, spin-polarised): 4.7 min on 16 vCPUs (Intel Xeon).", "HSE06 single point with band energies (19 atoms, 54 k-points, bands at 8 k-points, spin-polarised): 68 s on 32 vCPUs (Intel Xeon).", "PBEsol+U single point, 6 runs (19 atoms, 2×2×2 k-mesh, spin-polarised): 11 to 22 s each on 4 vCPUs (Intel Xeon), summing to 1.9 min.", "PBEsol+U search for the lowest filling of the orbitals (19 atoms, 2×2×2 k-mesh, spin-polarised, light settings): 2.1 min on 4 vCPUs (Intel Xeon).", "Together these used 2.1 vCPU-hours."]}}